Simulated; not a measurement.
{"formula": "Ca3Ge2P4", "space_group": "P2_1/c", "property": "point defect", "of": {"defect": "S on P's site", "site": ["P", "4e", 0.0049, 0.5592, 0.7502]}, "method": {"name": "HSE06 supercell at one k-point, with the atoms held where r²SCAN left them after a search in PBEsol, and corrected for its size", "program": "VASP 6.6.1, with our DFT code for the band gap and the permittivities, and pydefect 0.10.1 for the correction"}, "notes": ["Only the nearest neighbours are listed, so longer bonds may be left out."], "caution": "Some of these results are doubtful; see the notes after them.", "structure": {"cell": {"a": 7.127, "b": 17.474, "c": 7.056, "beta": 111.73}, "sites": [["Ca", "4e", 0.2157, 0.1831, 0.0117], ["Ca", "4e", 0.2571, 0.0607, 0.5115], ["Ca", "4e", 0.2622, 0.5596, 0.5043], ["Ge", "4e", 0.2092, 0.6259, 0.0303], ["Ge", "4e", 0.3187, 0.742, 0.9158], ["P", "4e", 0.0049, 0.5592, 0.7502], ["P", "4e", 0.0367, 0.6852, 0.224], ["P", "4e", 0.4905, 0.1974, 0.7731], ["P", "4e", 0.4998, 0.5661, 0.2448]], "relaxed_in": "r²SCAN", "starting_structure": "a measured one from the Crystallography Open Database"}, "values": {"host_band_gap_eV": 1.38, "stable_charges": [1, -1], "further_charges_may_be_stable": true, "transition_levels": [{"charges": "+1/-1", "above_valence_band_eV": 1.32, "below_conduction_band_eV": 0.06}]}, "ground_state": {"method": "r²SCAN", "program": "our DFT code", "energy_above_hull_meV_per_atom": 0, "magnetic_order": "none"}, "notes_on_the_results": {"notes": ["Charges from +1 to −1 were calculated, in a supercell of 108 atoms whose images lie 11.7 Å apart. There, at one mean-value k-point, away from Γ, VASP relaxed twelve defect structures with PBEsol, and then, with r²SCAN, the best at each charge that the defect held. A relaxation stops, often at its first step in the second functional, once it is predicted to gain under 4 meV more in the first or 8 meV in the second, and that gain is counted. One that runs out of steps may have up to 50 meV left. The size correction (after Kumagai and Oba) uses a static permittivity of 15.0 to 16.5 by axis. Of three sites it is on the one that is lowest at a charge of +1, by 0.57 and 0.67 eV in PBEsol. Its other charges were started only there, and on another site its levels may differ. Of the four sites that P has, only three were calculated.", "VASP then ran HSE06 on three of the defect's structures and on the perfect cell, with the atoms held. Those are the states that were stable in r²SCAN or might become so, and the hybrid hasn't tested any other charge. The valence-band top is the perfect cell's highest level, moved by r²SCAN's step from its k-point to the true top, and the gap of 1.4 eV is HSE06's by our DFT code.", "As the Fermi level rises through the gap, the defect's charge goes from +1 to −1. (+1/−1) lies 1.32 eV above the valence-band top and 0.06 eV below the conduction-band bottom. It takes more than one electron at once, but there the charge 0 lies 0.02 eV higher by a hydrogen-like estimate, so near that a negative U isn't shown.", "Counting from the valence-band top, the study from r²SCAN's energies, in the same gap, has (+1/−1) at 1.25 eV.", "At a charge of +1, it has 1 Ge at 2.35 Å, where P had 1 Ge at 2.29 Å. At a charge of −1, it has 5 Ca at 2.69 to 3.07 Å and 1 Ge at 2.86 Å, where P had 1 Ge at 2.29 Å and 4 Ca at 2.90 to 2.95 Å, and lies 0.5 Å off the site.", "The level (+1/−1) lies so near the conduction-band bottom that the charge −1 may not be stable.", "The remaining notes are on the crystal's structure and ground state.", "At its size, the gap in r²SCAN is typically 20 to 40% too narrow, by our tests, and can be under half the real one."], "on_the_method": {"known_error": "Twenty donors' levels were 0.13 eV from measured ones on average, but the eight deeper than 0.1 eV were 0.3 off and the worst 1.2."}}, "run_times": {"this_property": ["Our DFT code, r²SCAN single point (36 atoms, 12 k-points): 24 s on 4 vCPUs (AMD EPYC).", "Our DFT code, HSE06 single point (36 atoms, 12 k-points): 3.9 min on 32 vCPUs (AMD EPYC).", "Our DFT code, r²SCAN single point with band energies (36 atoms, 24 k-points, bands at 4 k-points): 21 s on 16 vCPUs (AMD EPYC).", "Our DFT code, r²SCAN DFPT Γ-point phonons, permittivity and Born charges with their ground state (36 atoms, 30 k-points, further k-points of its own for the field's response): 10 min on 16 vCPUs (AMD EPYC).", "pydefect, finite-size charge corrections, 26 runs: 2 to 6 s each on 4 vCPUs, summing to 85 s.", "Its runs, timed or not, include those on the perfect crystal, and the semilocal search for the defect's structures."]}}